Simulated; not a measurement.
{"formula": "FeTe2O5Br", "space_group": "P2_1/c", "property": "relaxed structure and ground state", "method": {"name": "BLYP", "program": "dft", "in_general": "The crystal is relaxed with density functional theory in a plane-wave PAW code, using BLYP, a GGA functional, with spin. DFT starts from a learned potential's guess (PET-MAD or PET-OMat) where that lies near the starting structure, and from the starting structure too where the guess goes far. A few collinear magnetic orders are tried wherever a moment survives, and the relaxation keeps the starting symmetry unless such an order lowers it. All this is at 0 K, for perfectly ordered crystals, without zero-point energy, spin–orbit coupling, a Hubbard U or long-range dispersion forces."}, "caution": "Some of these results are doubtful; see the notes after them.", "values": {"volume_Å3_per_atom": 31.08, "density_g_per_cm3": 2.8, "formation_energy_eV_per_atom": -0.975, "band_gap_eV": 0.98, "least_direct_gap_eV": 0.98, "magnetic_order": "antiferromagnetic", "net_spin_moment_μB_per_formula_unit": 0.0, "largest_atomic_spin_moment_μB": 3.64}, "structure": {"cell": {"a": 22.173, "b": 6.78, "c": 15.195, "beta": 101.61}, "sites": [["Fe", "4e", 0.0358, 0.2046, 0.1368], ["Fe", "4e", 0.0721, 0.0068, 0.4603], ["Te", "4e", 0.0638, 0.6897, 0.1989], ["Te", "4e", 0.1165, 0.5171, 0.4926], ["Te", "4e", 0.1675, 0.2177, 0.3237], ["Te", "4e", 0.2167, 0.0663, 0.6001], ["Br", "4e", 0.2242, 0.6049, 0.7483], ["Br", "4e", 0.2965, 0.638, 0.0355], ["O", "4e", 0.0041, 0.2276, 0.2449], ["O", "4e", 0.0206, 0.5125, 0.1026], ["O", "4e", 0.0519, 0.7121, 0.4435], ["O", "4e", 0.0546, 0.573, 0.6287], ["O", "4e", 0.0689, 0.2179, 0.0095], ["O", "4e", 0.1124, 0.0341, 0.3617], ["O", "4e", 0.1233, 0.2167, 0.7052], ["O", "4e", 0.1235, 0.041, 0.8698], ["O", "4e", 0.1438, 0.5828, 0.0553], ["O", "4e", 0.2052, 0.2689, 0.5154]], "relaxed_in": "BLYP", "starting_structure": "a measured one from the Crystallography Open Database", "before_relaxation": {"space_group": "P2_1/c", "cell": {"a": 13.396, "b": 6.597, "c": 14.29, "beta": 108.12}, "sites": [["Fe", "4e", 0.0621, 0.2052, 0.1437], ["Fe", "4e", 0.1178, 0.0015, 0.4757], ["Te", "4e", 0.1083, 0.6904, 0.2137], ["Te", "4e", 0.197, 0.5167, 0.5191], ["Te", "4e", 0.2802, 0.2119, 0.3582], ["Te", "4e", 0.3624, 0.0342, 0.6384], ["Br", "4e", 0.3824, 0.6451, 0.7782], ["Br", "4e", 0.4348, 0.7174, 0.0434], ["O", "4e", 0.0119, 0.2437, 0.2538], ["O", "4e", 0.037, 0.5127, 0.1031], ["O", "4e", 0.089, 0.7015, 0.4479], ["O", "4e", 0.0973, 0.5774, 0.6362], ["O", "4e", 0.111, 0.2134, 0.0186], ["O", "4e", 0.1872, 0.0172, 0.3778], ["O", "4e", 0.2097, 0.2294, 0.7245], ["O", "4e", 0.2108, 0.0527, 0.8921], ["O", "4e", 0.2281, 0.5882, 0.0908], ["O", "4e", 0.3348, 0.2381, 0.545]]}}, "measured": ["The calculation began from the structure of COD 4101394 (Becker et al., Journal of the American Chemical Society, 2006, doi:10.1021/ja064738d)."], "notes_on_the_results": {"notes": ["Relaxed FeTe₂O₅Br: space group P2_1/c, 72 atoms in the primitive cell, 31.08 Å³ per atom, 2.80 g/cm³", "Neighbours: Fe1 has 6 O at 1.92 to 2.21 Å [FeO₆ octahedron, uneven bonds, angles 76 to 105°]. Fe2 has 6 O (5 at 1.90 to 2.09 and 1 at 2.64 Å) [FeO₆ octahedron, uneven bonds, angles 72 to 105°]. Te1 has 3 O (1 at 1.89, 1 at 1.92 and 1 at 1.98 Å) [TeO₃ trigonal pyramid]. Te2 has 3 O (1 at 1.94, 1 at 1.96 and 1 at 1.98 Å) [TeO₃ trigonal pyramid]. Te3 has 3 O (1 at 1.91, 1 at 1.92 and 1 at 2.10 Å) and 1 Br at 2.87 Å. Te4 has 2 O at 1.87 and 1.91 Å (99° apart) and 1 Br at 2.59 Å [TeO₂Br trigonal pyramid]. Br1 and Br2 have 1 Te at 2.59 to 2.87 Å. O1, O4, O6, O7 and O9 have 1 Te at 1.89 to 1.92 Å and 1 Fe at 1.90 to 2.08 Å (Te–O–Fe 126 to 147°). O2 has 1 Te at 1.98 Å and 3 Fe (1 at 2.09, 1 at 2.16 and 1 at 2.64 Å). O3 and O5 have 1 Te at 1.96 to 1.98 Å and 2 Fe at 2.02 to 2.21 Å. O8 has 2 Te at 1.94 and 2.10 Å (128° apart). O10 has 1 Te at 1.87 Å. The shortest Fe–Fe distance is 3.27 Å.", "The strongest bonds, judged by their lengths, form layers.", "DFT ends in this structure from a learned potential's guess, which lay near the starting structure.", "Formation energy: −0.975 eV per atom, from ferromagnetic bcc Fe (space group Im-3m), trigonal Te (space group P3_121), solid Br₂ (space group Cmce) and O₂ molecules.", "Magnetism: antiferromagnetic, with no net moment. Spins are opposed in all of the Fe1–Fe2 pairs at 3.27 Å and in all at 3.54 Å. The moments within atomic spheres, whose radii are about 0.4 of each atom's shortest bond and so grow with it, are Fe1 ±3.63; Fe2 ±3.59; O1 ±0.17 and ±0.15; O2 ±0.04; O4 ±0.14; O5 ±0.05; O6 ±0.20; O7 ±0.10 and ±0.07; O9 ±0.10 μB.", "This is the lowest state found from 70 collinear starts. On one structure close to the final one, rougher runs with fewer k-points give the states these energies in meV per Fe, by the share of pairs that are opposed: this order (all of Fe1–Fe2 at 3.27 Å, all at 3.54 Å, all of Fe1–Fe1 at 4.98 Å and half of Fe1–Fe2 at 5.00 Å), −64; all of Fe1–Fe2 at 3.27 Å, all at 3.54 Å, none of Fe1–Fe1 at 4.98 Å and all of Fe1–Fe2 at 5.00 Å, −60; all of Fe1–Fe2 at 3.27 Å, all at 3.54 Å, none of Fe1–Fe1 at 4.98 Å and none of Fe1–Fe2 at 5.00 Å, −60; parallel, 0. With each relaxed and with the full k-points, this state lies 60 meV per Fe below parallel spins. The list leaves out further states, from −42 up.", "This order shifts atoms by up to 0.01 Å, which is averaged out in the structure above.", "Band gap (BLYP): 0.98 eV, direct. That is in the zone of the magnetic cell, which is twice as large as the crystal's primitive cell and folds its bands."], "on_the_method": {"caveats": ["Its layers, chains or molecules are all but unbound in this functional, so its volume probably depends on where the relaxation stopped."]}}, "run_times": {"this_calculation": ["The learned potential PET-OMat, first guess at the structure, which DFT may not use (72 atoms): 17 s on 4 vCPUs (AMD EPYC).", "BLYP single point, 76 runs: from 17 s (72 atoms, 8 k-points, light settings) to 4.5 min (72 atoms, 32 k-points, spin-polarised) on 16 vCPUs, summing to 84 min.", "BLYP relaxation, unconverged, 2 runs (72 atoms, 24 k-points, spin-polarised): 17 min (30 steps) and 31 min (31 steps) on 16 vCPUs (Intel Xeon).", "BLYP relaxation, 8 runs (spin-polarised): from 40 s (72 atoms, 15 k-points, 2 steps) to 14 min (144 atoms, 6 k-points, 12 steps) on 16 vCPUs, summing to 30 min.", "BLYP relaxation (144 atoms, 15 k-points, spin-polarised, cell with vacuum, 2 steps): 2.6 min on 32 vCPUs (AMD EPYC).", "BLYP single point with band energies, 2 runs (144 atoms, 15 k-points, spin-polarised, cell with vacuum): 11 min (bands at 13 k-points) and 14 min (bands at 26 k-points) on 16 vCPUs (AMD EPYC).", "Together these used 51 vCPU-hours."]}}